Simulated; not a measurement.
{"formula": "SrCu2O2", "space_group": "I4_1/amd", "property": "point defect", "of": {"defect": "interstitial Sr"}, "method": {"name": "HSE06 supercell at one k-point, with the atoms held where r²SCAN left them after a search in PBEsol, and corrected for its size", "program": "VASP 6.6.1, with our DFT code for the band gap and the permittivities, and pydefect 0.10.1 for the correction", "known_error": "This sort of defect wasn't checked systematically, but donors' levels deeper than 0.1 eV were 0.3 eV from measured ones on average, and anion vacancies' 0.5 eV."}, "notes": ["Charges from +2 to 0 were calculated, in a supercell of 50 atoms whose images lie 9.8 Å apart. There, at one mean-value k-point, away from Γ, VASP relaxed six defect structures with PBEsol, and then, with r²SCAN, the best at each charge that the defect held. A relaxation stops, often at its first step in the second functional, once it is predicted to gain under 4 meV more in the first or 8 meV in the second, and that gain is counted. One that runs out of steps may have up to 50 meV left. The size correction (after Kumagai and Oba) uses a static permittivity of 8.8 to 15.9 by axis.", "Only its likeliest places were calculated, so a lower one may have been missed. Only the nearest neighbours are listed, so longer bonds may be left out.", "The remaining notes are on the crystal's structure and ground state.", "r²SCAN binds monovalent Cu in oxides too weakly against divalent Cu and the metal, by about 0.1 eV for each Cu atom in our test against measurement. So it makes Cu₂O unstable against CuO and Cu, though the real one is stable.", "r²SCAN puts Cu's and Ag's filled d levels too high, so such a compound's gap is typically 0.8 to 1.5 eV too narrow, and can close."], "caution": "Some of these results are doubtful; see the notes after them.", "structure": {"origin_choice": 2, "cell": {"a": 5.459, "c": 9.795}, "sites": [["Sr", "4a", 0, 0.75, 0.125], ["Cu", "8d", 0, 0, 0.5], ["O", "8e", 0, 0.25, 0.1251]], "relaxed_in": "r²SCAN", "starting_structure": "a calculated one from the Materials Project"}, "values": {"host_band_gap_eV": 3.19, "stable_charges": [2, 1, 0], "further_charges_may_be_stable": true, "transition_levels": [{"charges": "+2/+1", "above_valence_band_eV": 2.66, "below_conduction_band_eV": 0.53}, {"charges": "+1/0", "above_valence_band_eV": 2.82, "below_conduction_band_eV": 0.37}]}, "ground_state": {"method": "r²SCAN", "program": "our DFT code", "energy_above_hull_meV_per_atom": 29, "magnetic_order": "none"}, "notes_on_the_results": {"notes": ["VASP then ran HSE06 on three of the defect's structures and on the perfect cell, with the atoms held. Those are the states that were stable in r²SCAN or might become so, and the hybrid hasn't tested any other charge. The valence-band top is the perfect cell's highest level, moved by r²SCAN's step from its k-point to the true top, and the gap of 3.2 eV is HSE06's by our DFT code.", "As the Fermi level rises through the gap, the defect's charge goes from +2 to +1, then 0. (+2/+1) lies 2.66 eV above the valence-band top and 0.53 eV below the conduction-band bottom. (+1/0) lies 2.82 eV above the valence-band top and 0.37 eV below the conduction-band bottom. No negative state was found to be stable in the gap.", "Counting from the valence-band top, the study from r²SCAN's energies, in the same gap, has (+2/+1) at 2.50 eV; (+1/0) at 2.66 eV.", "At a charge of +2, it has 6 O at 2.46 to 2.54 Å and 4 Cu at 2.80 Å, and 4 Cu atoms have moved 1.0 Å away from it. At a charge of +1, with one unpaired electron, it has 6 O at 2.46 to 2.53 Å and 4 Cu at 2.81 Å, and 4 Cu atoms have moved 1.0 Å away from it. At a charge of 0, it has 6 O at 2.46 to 2.51 Å and 4 Cu at 2.84 Å, and 4 Cu atoms have moved 1.0 Å away from it.", "At a charge of +1 a carrier has a wide orbital, which in so small a cell gains up to 0.18 eV too much by exchange with itself, so it may be bound that much less.", "No run was made at a negative charge, since the search stops where PBEsol shows no level of the defect's own for more electrons, so such a state isn't ruled out.", "The charge +1 is stable by only 0.08 eV, which is within this method's error, so it may not be stable at all. HSE06 often makes so wide a gap too narrow, by a few tenths of an eV or, in the widest, by over 2 eV, so levels may lie further from one edge or both than is given, and one just inside the true gap may be missed."]}, "run_times": {"this_property": ["Our DFT code, r²SCAN single point (10 atoms, 75 k-points): 5 s on 4 vCPUs (Intel Xeon Platinum 8488C).", "Our DFT code, HSE06 single point (10 atoms, 75 k-points): 12 s on 16 vCPUs (AMD EPYC).", "Our DFT code, r²SCAN single point with band energies (10 atoms, 147 k-points, bands at 4 k-points): 7 s on 4 vCPUs (AMD EPYC).", "Our DFT code, r²SCAN DFPT Γ-point phonons, permittivity and Born charges with their ground state (10 atoms, 5×5×5 k-mesh, further k-points of its own for the field's response): 24 s on 16 vCPUs (AMD EPYC).", "pydefect, finite-size charge corrections, 8 runs: 2 to 3 s each on 4 vCPUs (AMD EPYC), summing to 20 s.", "Its runs, timed or not, include those on the perfect crystal, and the semilocal search for the defect's structures."]}}